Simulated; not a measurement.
{"material": "amorphous SiO₂/largely crystalline HfO₂ with an oxide layer of 75% B and 25% Pm", "family": "dipole layers between amorphous silica and largely crystalline hafnia", "design": {"dopant": "B", "codopant": "Pm", "share": 25}, "added_cations_1e14_per_cm2": {"B": 5.44, "Pm": 1.81}, "method": "Learned potentials made this structure. NEP89 quenched the two films, and PET-MAD relaxed them, and then, with every mass set to 25 u, melted the middle of the stack at 5000 K, held it at 3200 K for 4.5 ps, cooled it to 1400 K in 9 ps and then to 100 K, and relaxed it. r²SCAN in our DFT code at 500 eV (PAW, Γ point, dipole correction) then relaxed it for up to 12 steps, towards 0.12 eV/Å. Atoms tagged 0 stayed where the potentials put them, and those tagged 2 moved as one body. The undoped stacks' and crystalline oxides' values were calculated beforehand in our DFT code, with the same PAW files. A threshold shift is the vacuum step of a blank, which is the same stack with a layer of HfO₂, less this stack's. The learned potential is poor for open 4f shells, so it melted La in place of Pm, and only the DFT relaxation tells the two apart. There Pm is trivalent, with its 4f electrons held in the core, so their levels are left out of the gap.", "check_against_measurements": "This method missed its check: for six elements, differences between mean shifts were 0.32 V off, where 0.25 was allowed and predicting no change gives 0.44. That supports a large change's direction, and not its size. The other quantities are unchecked. No measured shift was compared for B. No measured shift was compared for Pm.", "limits": "There is no silicon channel, gate metal or fixed charge, and the layer was put at the interface by hand. The potentials have no explicit long-range electrostatics. PET-MAD's energies favour large dipoles more than r²SCAN's do, so it probably exaggerates differences between layers. The slab's free faces can set its gap. The melt's height is fixed by an assumed volume for each oxide, which the added thickness mostly repeats.", "note": "This is one small glass. Its step scatters from glass to glass by 0.6 to 1.2 V, depending on the layer, so only the mean of many is a prediction. A state's shares are as our DFT code divides it among the atoms, and another division would give other shares.", "caution": "Some of these results are doubtful; see the notes after them.", "zero_of_the_shifts": "The blank only adds HfO₂ to HfO₂, which should shift nothing, yet its vacuum step lies 0.26 ± 0.05 V from that of the stack with no layer, for an unknown cause. So the zero of these shifts is unsure by about that much, and those from the blank were mostly more negative than the measured ones.", "threshold_shift_of_all_cells_V": {"mean": -0.311, "standard_error": 0.077, "cells": 128, "mean_from_the_stack_with_no_layer": -0.047}, "r2SCAN": {"vacuum_step_hafnia_less_silica_eV": -1.61, "slab_gap_eV": 4.379, "highest_filled_state_shares": {"O": 0.93, "Si": 0.0, "Hf": 0.03, "B": 0.02, "Pm": 0.02}, "lowest_empty_state_shares": {"O": 0.4, "Si": 0.0, "Hf": 0.6, "B": 0.0, "Pm": 0.0}, "threshold_shift_V": 0.38, "largest_force_left_eV_per_angstrom": 1.171, "dopants": {"B": {"effective_coordination_number": 2.8, "oxygen_bond_angstrom": 1.356, "share_of_its_oxygens_on_Si": 0.0, "share_of_its_oxygens_on_Hf": 0.67}, "Pm": {"effective_coordination_number": 5.61, "oxygen_bond_angstrom": 2.403, "share_of_its_oxygens_on_Si": 0.33, "share_of_its_oxygens_on_Hf": 0.42}}, "Si_O_Si_bridges": 47, "oxygens_on_one_Si": 2, "O_O_bonds": 0}, "structure_from_the_learned_potentials": {"cell_angstrom": [10.5, 10.5, 29.0], "elements": "O Si O O Si Si O O O O O Si O Si O Si O O Si O O O O Si Si O Si O Si O Si O O O Si Si O O Si O O O Si O Si O Si Si Si O O O Si Si O O O Si O O O O O O O Si O O O O O O O O O Hf Hf O O O O O O O O Hf O O O O O O O Hf O O O O O O Hf Hf O O O O Hf O Hf Hf O O O Hf Hf O O O O Hf O O O Hf O Hf O O O Hf Hf Hf O Hf O Hf O Hf Hf Hf Hf O O Hf B O B Pm O B O O B Pm B O O O O O O B O O", "tags": "10000011001001100010110110111100101010111001000100110000111000100000101021221112222212211222121221111221111112211112122111212222222222111122111111111111111111111111", "positions_angstrom": [[8.382, 9.326, 9.702], [5.124, 1.172, 6.291], [5.323, 3.706, 8.629], [8.865, 1.651, 5.994], [7.66, 2.62, 6.512], [10.136, 1.412, 6.964], [7.731, 0.98, 12.293], [3.564, 0.628, 10.404], [8.237, 4.099, 6.26], [4.528, 6.225, 8.635], [0.947, 7.978, 12.357], [8.641, 9.618, 8.121], [7.549, 8.554, 5.269], [3.378, 1.13, 11.947], [2.354, 10.498, 12.602], [0.167, 6.698, 8.655], [8.772, 8.165, 7.419], [3.753, 8.69, 9.096], [2.85, 9.996, 9.478], [9.89, 0.076, 7.842], [9.134, 4.012, 10.365], [4.923, 1.124, 12.524], [0.75, 8.021, 7.858], [0.607, 6.491, 11.662], [1.133, 9.598, 11.91], [2.434, 0.303, 8.154], [7.22, 8.633, 10.671], [7.798, 7.872, 11.941], [2.222, 3.878, 11.029], [3.375, 4.274, 10.012], [5.025, 7.752, 8.679], [9.002, 6.321, 5.45], [6.211, 1.862, 10.356], [10.246, 2.674, 7.992], [9.288, 1.227, 11.858], [6.013, 2.256, 8.826], [10.274, 10.474, 12.253], [3.163, 4.462, 7.231], [10.064, 2.862, 9.625], [8.686, 0.34, 15.634], [6.17, 9.806, 11.114], [3.552, 1.296, 5.91], [1.809, 5.321, 6.929], [3.913, 2.434, 15.066], [9.44, 5.14, 6.478], [1.423, 5.681, 8.482], [2.34, 0.419, 6.545], [9.041, 4.205, 12.012], [8.935, 7.883, 5.81], [7.305, 10.165, 7.396], [1.531, 9.53, 10.33], [9.614, 2.698, 12.586], [4.047, 4.688, 8.623], [1.264, 8.144, 6.309], [5.156, 1.198, 7.929], [0.493, 4.634, 6.209], [6.259, 7.738, 9.712], [6.252, 0.825, 11.599], [9.514, 1.469, 10.266], [9.471, 5.82, 7.956], [0.996, 1.225, 6.139], [10.416, 8.448, 5.406], [9.915, 5.62, 12.382], [2.024, 6.709, 6.063], [6.22, 2.295, 5.8], [6.49, 9.203, 6.348], [7.465, 2.416, 8.117], [5.609, 8.139, 7.203], [0.001, 6.933, 10.22], [2.268, 9.375, 6.022], [1.038, 3.177, 10.197], [5.518, 10.246, 5.613], [4.412, 5.032, 23.681], [2.979, 8.665, 19.897], [6.896, 10.281, 21.913], [8.371, 3.282, 23.3], [9.331, 6.77, 19.577], [5.546, 8.567, 20.025], [0.218, 6.963, 18.159], [1.646, 3.278, 21.914], [4.414, 8.53, 23.678], [6.893, 3.283, 21.918], [9.619, 3.29, 21.713], [4.414, 1.531, 23.678], [9.505, 5.502, 15.244], [5.781, 5.032, 22.208], [4.372, 10.284, 21.721], [7.409, 3.576, 17.017], [8.235, 4.866, 19.634], [1.646, 6.778, 21.917], [1.972, 1.526, 23.728], [9.666, 1.534, 23.666], [2.483, 3.418, 17.816], [0.533, 5.029, 22.2], [0.279, 10.245, 18.162], [7.226, 8.533, 23.729], [1.971, 5.026, 23.73], [0.298, 1.57, 20.047], [2.71, 6.921, 18.118], [5.35, 1.543, 20.085], [1.298, 1.539, 18.133], [0.536, 8.528, 22.197], [4.368, 6.784, 21.722], [5.561, 5.017, 20.036], [8.226, 8.531, 19.722], [10.208, 2.911, 17.901], [2.313, 3.438, 15.703], [8.021, 10.189, 17.85], [6.843, 8.44, 18.153], [0.536, 1.528, 22.197], [7.227, 1.531, 23.728], [8.206, 1.53, 19.761], [1.211, 1.796, 16.118], [9.255, 10.337, 19.576], [4.102, 3.196, 19.57], [1.972, 8.53, 23.728], [3.074, 5.012, 19.755], [6.895, 6.781, 21.918], [1.649, 10.279, 21.912], [1.539, 5.281, 18.385], [7.96, 6.717, 17.995], [5.459, 6.768, 18.068], [9.665, 5.034, 23.674], [9.305, 3.106, 19.676], [9.666, 8.53, 23.669], [8.372, 6.78, 23.301], [4.366, 3.287, 21.723], [9.619, 6.783, 21.712], [7.224, 5.031, 23.731], [3.117, 3.278, 23.307], [8.372, 10.28, 23.298], [5.784, 1.531, 22.206], [9.622, 10.282, 21.712], [3.119, 10.278, 23.304], [0.242, 8.537, 20.122], [6.717, 5.144, 18.35], [4.241, 0.215, 15.777], [4.149, 6.848, 19.609], [3.118, 6.778, 23.307], [5.784, 8.532, 22.206], [4.244, 10.322, 19.661], [0.275, 5.032, 19.977], [1.134, 5.152, 16.385], [1.489, 8.57, 18.535], [8.063, 9.962, 16.442], [2.953, 1.467, 19.401], [4.691, 1.512, 15.631], [7.943, 6.623, 13.865], [5.279, 3.494, 17.875], [4.059, 10.14, 16.989], [7.404, 8.79, 16.144], [2.773, 2.673, 12.027], [0.222, 4.99, 15.341], [9.348, 2.434, 15.587], [4.772, 5.602, 15.22], [5.929, 1.864, 16.189], [1.792, 5.346, 11.67], [3.624, 5.131, 15.398], [5.115, 9.802, 17.815], [5.93, 6.06, 15.077], [7.697, 4.56, 12.771], [6.206, 2.921, 16.996], [2.813, 10.055, 17.588], [0.682, 3.925, 14.544]]}, "structure_after_r2SCAN": {"cell_angstrom": [10.5, 10.5, 29.0], "elements": "O Si O O Si Si O O O O O Si O Si O Si O O Si O O O O Si Si O Si O Si O Si O O O Si Si O O Si O O O Si O Si O Si Si Si O O O Si Si O O O Si O O O O O O O Si O O O O O O O O O Hf Hf O O O O O O O O Hf O O O O O O O Hf O O O O O O Hf Hf O O O O Hf O Hf Hf O O O Hf Hf O O O O Hf O O O Hf O Hf O O O Hf Hf Hf O Hf O Hf O Hf Hf Hf Hf O O Hf B O B Pm O B O O B Pm B O O O O O O B O O", "tags": "10000011001001100010110110111100101010111001000100110000111000100000101021221112222212211222121221111221111112211112122111212222222222111122111111111111111111111111", "positions_angstrom": [[8.375, 9.337, 9.701], [5.124, 1.172, 6.291], [5.323, 3.706, 8.629], [8.865, 1.651, 5.994], [7.66, 2.62, 6.512], [10.136, 1.412, 6.964], [7.698, 0.933, 12.257], [3.536, 0.661, 10.392], [8.237, 4.099, 6.26], [4.528, 6.225, 8.635], [0.939, 8.006, 12.35], [8.641, 9.618, 8.121], [7.549, 8.554, 5.269], [3.361, 1.148, 11.936], [2.334, 10.522, 12.588], [0.167, 6.698, 8.655], [8.772, 8.165, 7.419], [3.753, 8.69, 9.096], [2.853, 10.0, 9.474], [9.89, 0.076, 7.842], [9.132, 4.053, 10.309], [4.91, 1.113, 12.486], [0.75, 8.021, 7.858], [0.6, 6.535, 11.629], [1.12, 9.624, 11.889], [2.434, 0.303, 8.154], [7.215, 8.626, 10.653], [7.802, 7.879, 11.924], [2.206, 3.896, 11.023], [3.362, 4.252, 10.0], [5.025, 7.752, 8.679], [9.002, 6.321, 5.45], [6.205, 1.862, 10.35], [10.246, 2.674, 7.992], [9.236, 1.219, 11.826], [6.013, 2.256, 8.826], [10.261, 10.497, 12.2], [3.163, 4.462, 7.231], [10.054, 2.869, 9.614], [8.974, 0.469, 15.003], [6.132, 9.785, 11.067], [3.552, 1.296, 5.91], [1.809, 5.321, 6.929], [4.224, 2.578, 14.69], [9.44, 5.14, 6.478], [1.423, 5.681, 8.482], [2.34, 0.419, 6.545], [8.985, 4.269, 11.94], [8.935, 7.883, 5.81], [7.305, 10.165, 7.396], [1.536, 9.53, 10.32], [9.506, 2.722, 12.544], [4.047, 4.688, 8.623], [1.264, 8.144, 6.309], [5.156, 1.198, 7.929], [0.493, 4.634, 6.209], [6.268, 7.717, 9.698], [6.228, 0.797, 11.564], [9.462, 1.493, 10.244], [9.471, 5.82, 7.956], [0.996, 1.225, 6.139], [10.416, 8.448, 5.406], [9.885, 5.674, 12.317], [2.024, 6.709, 6.063], [6.22, 2.295, 5.8], [6.49, 9.203, 6.348], [7.465, 2.416, 8.117], [5.609, 8.139, 7.203], [-0.012, 6.985, 10.202], [2.268, 9.375, 6.022], [1.02, 3.156, 10.231], [5.518, 10.246, 5.613], [4.61, 5.153, 23.016], [3.184, 8.791, 19.251], [7.094, 10.402, 21.248], [8.569, 3.402, 22.635], [9.54, 6.878, 18.914], [5.759, 8.697, 19.38], [0.439, 7.064, 17.512], [1.845, 3.399, 21.249], [4.612, 8.651, 23.012], [7.092, 3.403, 21.252], [9.817, 3.411, 21.048], [4.613, 1.652, 23.012], [9.655, 5.466, 15.032], [5.98, 5.153, 21.542], [4.57, 10.404, 21.055], [7.753, 3.514, 16.526], [8.428, 4.998, 18.958], [1.845, 6.899, 21.251], [2.17, 1.647, 23.062], [9.864, 1.654, 23.001], [2.765, 3.551, 17.162], [0.731, 5.149, 21.534], [0.515, 10.377, 17.512], [7.424, 8.653, 23.063], [2.169, 5.147, 23.064], [0.496, 1.698, 19.386], [2.928, 7.025, 17.489], [5.563, 1.654, 19.418], [1.539, 1.661, 17.503], [0.734, 8.648, 21.532], [4.566, 6.904, 21.057], [5.777, 5.132, 19.348], [8.433, 8.644, 19.08], [10.533, 3.144, 17.282], [2.545, 3.551, 15.071], [8.267, 10.266, 17.175], [7.077, 8.556, 17.519], [0.735, 1.648, 21.531], [7.425, 1.651, 23.062], [8.428, 1.646, 19.058], [1.45, 1.913, 15.497], [9.479, 10.453, 18.909], [4.336, 3.321, 18.898], [2.17, 8.65, 23.063], [3.28, 5.123, 19.121], [7.094, 6.902, 21.253], [1.847, 10.4, 21.246], [1.756, 5.376, 17.761], [8.179, 6.841, 17.319], [5.681, 6.91, 17.449], [9.863, 5.154, 23.008], [9.498, 3.242, 19.01], [9.865, 8.651, 23.003], [8.57, 6.9, 22.636], [4.565, 3.407, 21.057], [9.817, 6.903, 21.047], [7.423, 5.152, 23.066], [3.315, 3.398, 22.641], [8.571, 10.4, 22.633], [5.982, 1.651, 21.541], [9.82, 10.403, 21.047], [3.317, 10.398, 22.639], [0.449, 8.656, 19.452], [6.926, 5.26, 17.64], [4.5, 0.281, 15.129], [4.363, 6.968, 18.956], [3.317, 6.898, 22.641], [5.983, 8.652, 21.54], [4.461, 10.436, 18.999], [0.471, 5.156, 19.341], [1.496, 5.359, 15.73], [1.708, 8.677, 17.883], [8.354, 10.058, 15.758], [3.174, 1.59, 18.75], [4.994, 1.574, 15.099], [8.088, 6.693, 13.811], [5.557, 3.559, 17.228], [4.294, 10.214, 16.34], [7.727, 8.843, 15.458], [2.764, 2.707, 12.063], [0.417, 5.072, 14.901], [9.578, 2.606, 15.114], [5.077, 5.455, 14.752], [6.245, 1.842, 15.66], [1.775, 5.385, 11.614], [3.866, 5.206, 14.484], [5.348, 9.87, 17.162], [6.281, 5.728, 15.097], [7.659, 4.66, 12.694], [6.523, 2.91, 16.451], [3.054, 10.162, 16.948], [0.79, 4.022, 14.058]]}, "notes_on_the_results": {"known_limit": "Where our DFT code holds a lanthanide's 4f shell in the core, it uses pslibrary's PAW files with an added f projector. That projector was set by agreement with VASP, so a repeat in VASP isn't wholly independent. "}, "run_times": ["melt and quench of 2 cells with the learned potential PET-MAD, 64 runs (164 atoms): 3,337 to 7,454 s each on 4 vCPUs (AMD EPYC).", "r²SCAN relaxation in our DFT code, 128 runs (164 atoms): 127 to 736 s each on 16 vCPUs (AMD EPYC, Intel Xeon).", "HSE06 single point in our DFT code, 4 runs (164 atoms): 388 to 731 s each on 16 vCPUs (AMD EPYC, Intel Xeon)."]}